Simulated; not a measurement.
{"material": "PdGe on 6H-SiC(0001)", "family": "contacts to silicon carbide", "design": {"semiconductor": "6H-SiC", "face": "(0001)", "contact": "PdGe"}, "name": "PdGe on 6H-SiC(0001)", "semiconductor": "6H-SiC", "semiconductor_face": "(0001)", "contact": "PdGe", "contact_structure": "MnP type", "contact_space_group": "Pnma", "spin": "none, so any magnetic order is left out", "terminating_element": null, "segregated_element": null, "method": "Periodic cells of alternating semiconductor and contact, each with two interfaces and its own orientation of the contact, which takes the strain. The learned potential PET-MAD chose each cell's endings and arrangement. Our DFT code then relaxed all but the semiconductor's middle in r²SCAN (PAW, 480 eV). A barrier joins r²SCAN's Fermi level to the bulk's HSE06 band edges through the electrostatic potential in that middle, with spin–orbit coupling in the valence edge. It is the named face's, and the interface energy is the mean of that face's and the opposite one's. The interface energy is against the bulk semiconductor and the strained contact, whose strain energy is the learned potential's, at the chemical potentials given, which are in the middle of any range that is left free, and against the pure element for any added atoms. That with no reservoir has each cell at the potentials that favour it least, of those that the two crystals allow. A relaxation has settled once its forces are under 0.12 eV/Å and the next step promises under 0.03 eV, or once they are under 0.35 eV/Å and two steps have gained under 0.03 eV.", "check_against_measurements": {"summary": "This method failed its comparison with measurements on such contacts. Against 8 published barriers of cleanly laid or reacted contacts on bare 6H-SiC, it was 0.39 eV off (root mean square), and 0.18 eV too high on average. Seven more, on oxygen-covered 3C-SiC, were 0.71 eV too low. Over all 15, the difference between two contacts was 0.51 eV off, which is worse than the 0.41 eV of predicting none, and had the right sign in only 12 of 23 pairs that differ by 0.2 eV or more. Most compounds, and interface energies, are unchecked. The calculated gaps are 0.11 to 0.14 eV under the measured ones in Hara's thesis (Kyoto University). So these values are this method's, and aren't known to be a real contact's.", "properties": {}}, "notes": ["on this polar face the barrier is rough, as the potential's slope in the semiconductor's middle is followed in a straight line to the face", "every interface is clean and at 0 K; the search lets the outer 3 to 4 Å of each crystal mix, which for a reactive metal can take up most or all of the contact, as that may be only 11 Å thick", "the search is short and can miss the lowest arrangement, and the barriers have no image lowering or band bending", "the k-mesh is shifted to leave out the zone's centre, so states at a band's very edge aren't sampled; a negative barrier means that the Fermi level lies in the band, and its size is rough", "VASP supplied the band edges' small steps from the k-mesh to the true extrema, and the spin–orbit shift", "the search could add or remove outer atoms, so the element that meets the contact needn't be the one that usually ends this face"], "electron_barrier_eV": 1.3, "hole_barrier_eV": 1.61, "hse06_band_gap_eV": 2.91, "interface_energy_J_per_m2": 1.6, "interface_energy_with_no_reservoir_J_per_m2": 2.36, "values_are": "means over the cells", "cells_without_a_result": 0, "barrier_standard_error_eV": 0.19, "barrier_standard_error_is": "from the 0.27 eV by which such a contact's cells usually scatter", "chemical_potentials_against_the_elements_eV": {"Si": -0.36, "C": -0.36, "Pd": -0.42, "Ge": -0.42}, "cells": [{"contact_face": "(100)", "contact_strains_percent": [-0.1, -2.1], "area_angstrom2": 65.6, "formula": "C72Ge24Pd32Si80", "electron_barrier_eV": 1.25, "hole_barrier_eV": 1.65, "interface_energy_J_per_m2": 1.59, "rough_electron_barrier_at_the_opposite_face_eV": 1.05, "k_mesh": [4, 4, 1], "largest_force_eV_per_angstrom": 0.05, "relaxation_settled": true, "thickest_mixed_layer_angstrom": 0.0, "contact_atoms": 56, "contact_atoms_over_3.6_angstrom_from_the_semiconductors": 37, "structure_from_the_learned_potential": {"lattice_angstrom": [[6.153, 0.0, 0.0], [0.0, 10.658, 0.0], [-0.329, -1.326, 38.389]], "species": ["Pd", "Pd", "Pd", "Pd", "Pd", "Pd", "Ge", "Ge", "Ge", "Ge", "Ge", "Ge", "Pd", "Pd", "Pd", "Pd", "Pd", "Pd", "Si", "Si", "Si", "Si", "Si", "Si", "Si", "Si", "C", "C", "C", "C", "C", "C", "C", "C", "Si", "Si", "Si", "Si", "Si", "Si", "Si", "Si", "C", "C", "C", "C", "C", "C", "C", "C", "Si", "Si", "Si", "Si", "Si", "Si", "Si", "Si", "C", "C", "C", "C", "C", "C", "C", "C", "Si", "Si", "Si", "Si", "Si", "Si", "Si", "Si", "C", "C", "C", "C", "C", "C", "C", "C", "Si", "Si", "Si", "Si", "Si", "Si", "Si", "Si", "C", "C", "C", "C", "C", "C", "C", "C", "Si", "Si", "Si", "Si", "Si", "Si", "Si", "Si", "C", "C", "C", "C", "C", "C", "C", "C", "Si", "Si", "Si", "Si", "Si", "Si", "Si", "Si", "C", "C", "C", "C", "C", "C", "C", "C", "Si", "Si", "Si", "Si", "Si", "Si", "Si", "Si", "C", "C", "C", "C", "C", "C", "C", "C", "Si", "Si", "Si", "Si", "Si", "Si", "Si", "Si", "C", "C", "C", "C", "C", "C", "C", "C", "Si", "Si", "Si", "Si", "Si", "Si", "Si", "Si", "Pd", "Pd", "Pd", "Pd", "Pd", "Pd", "Pd", "Pd", "Ge", "Ge", "Ge", "Ge", "Ge", "Ge", "Pd", "Pd", "Pd", "Pd", "Pd", "Pd", "Ge", "Ge", "Ge", "Ge", "Ge", "Ge", "Pd", "Pd", "Pd", "Pd", "Pd", "Pd", "Ge", "Ge", "Ge", "Ge", "Ge", "Ge"], "cartesian_positions_angstrom": [[2.528, 0.93, -16.961], [2.548, 7.982, -16.977], [4.901, 2.787, -16.926], [4.874, 9.666, -16.938], [2.556, 4.604, -16.885], [4.906, 6.306, -16.881], [1.131, 9.8, -15.867], [1.207, 2.751, -15.838], [1.135, 6.325, -15.785], [4.353, 0.804, -15.337], [4.209, 4.573, -14.992], [4.063, 8.116, -14.976], [5.594, 2.575, -14.13], [5.712, 6.525, -13.889], [1.555, 4.492, -13.754], [1.747, 8.276, -13.695], [2.808, 2.024, -13.706], [6.127, 10.506, -13.693], [4.383, 0.729, -12.334], [1.795, 0.458, -12.32], [5.744, 8.625, -12.313], [2.009, 6.316, -12.304], [5.819, 4.006, -12.274], [3.297, 3.797, -12.219], [3.326, 9.059, -12.161], [4.376, 6.038, -12.068], [1.543, 0.845, -10.467], [4.605, 0.895, -10.446], [6.138, 3.603, -10.43], [6.127, 8.845, -10.426], [1.572, 6.243, -10.421], [3.076, 3.558, -10.366], [3.086, 8.874, -10.31], [4.617, 6.217, -10.242], [0.005, 1.787, -9.87], [3.065, 1.765, -9.796], [1.537, 4.466, -9.786], [1.518, 9.739, -9.78], [0.022, 7.096, -9.75], [4.624, 9.772, -9.742], [3.08, 7.116, -9.684], [4.61, 4.436, -9.681], [0.002, 1.778, -7.943], [3.071, 1.767, -7.903], [1.535, 4.449, -7.89], [1.524, 9.764, -7.885], [0.014, 7.105, -7.861], [4.622, 9.777, -7.866], [4.613, 4.429, -7.825], [3.072, 7.108, -7.822], [1.533, 2.664, -7.266], [0.002, 0.011, -7.249], [3.068, -0.004, -7.248], [4.616, 2.646, -7.247], [4.623, 7.996, -7.223], [0.004, 5.329, -7.222], [1.535, 7.998, -7.213], [3.07, 5.326, -7.213], [0.001, 0.006, -5.354], [3.073, -0.002, -5.355], [1.535, 2.663, -5.365], [0.001, 5.329, -5.337], [4.615, 2.654, -5.353], [3.072, 5.326, -5.332], [1.536, 7.998, -5.331], [4.618, 7.995, -5.338], [4.615, 9.774, -4.721], [1.536, 9.774, -4.717], [6.154, 1.776, -4.72], [4.615, 4.435, -4.718], [3.074, 1.774, -4.724], [1.536, 4.436, -4.715], [6.154, 7.106, -4.711], [3.077, 7.107, -4.713], [4.615, 9.77, -2.831], [1.538, 9.77, -2.831], [6.153, 1.776, -2.831], [4.615, 4.441, -2.831], [3.077, 1.776, -2.831], [1.538, 4.441, -2.831], [6.153, 7.105, -2.831], [3.077, 7.105, -2.831], [3.077, 8.882, -2.204], [6.153, 8.882, -2.204], [4.615, 0.888, -2.204], [3.077, 3.553, -2.204], [1.538, 0.888, -2.204], [6.153, 3.553, -2.204], [4.615, 6.217, -2.204], [1.538, 6.217, -2.204], [3.077, 8.882, -0.317], [6.153, 8.882, -0.317], [4.615, 0.888, -0.317], [3.077, 3.553, -0.317], [1.538, 0.888, -0.317], [6.153, 3.553, -0.317], [4.615, 6.217, -0.317], [1.538, 6.217, -0.317], [0.0, 0.0, 0.314], [3.077, 0.0, 0.314], [1.538, 2.664, 0.314], [0.0, 5.329, 0.314], [4.615, 2.664, 0.314], [3.077, 5.329, 0.314], [1.538, 7.993, 0.314], [4.615, 7.993, 0.314], [0.0, 0.0, 2.206], [3.077, 0.0, 2.206], [1.538, 2.664, 2.206], [0.0, 5.329, 2.206], [4.615, 2.664, 2.206], [3.077, 5.329, 2.206], [1.538, 7.993, 2.206], [4.615, 7.993, 2.206], [3.077, 8.882, 2.831], [6.153, 8.882, 2.831], [4.615, 0.888, 2.831], [3.077, 3.553, 2.831], [1.538, 0.888, 2.831], [6.153, 3.553, 2.831], [4.615, 6.217, 2.831], [1.538, 6.217, 2.831], [3.076, 8.88, 4.724], [6.153, 8.883, 4.724], [4.618, 0.883, 4.72], [3.077, 3.555, 4.719], [1.543, 0.888, 4.715], [6.155, 3.554, 4.719], [4.612, 6.22, 4.72], [1.535, 6.221, 4.727], [4.613, 9.764, 5.355], [1.539, 9.772, 5.346], [6.158, 1.774, 5.336], [4.615, 4.446, 5.342], [3.081, 1.775, 5.338], [1.539, 4.444, 5.347], [6.145, 7.11, 5.355], [3.076, 7.106, 5.355], [0.011, 1.77, 7.22], [4.618, 4.452, 7.23], [3.089, 1.778, 7.226], [1.539, 9.777, 7.236], [1.539, 4.443, 7.24], [6.136, 7.113, 7.251], [3.07, 7.104, 7.253], [4.608, 9.76, 7.256], [4.636, 2.674, 7.825], [1.548, 2.661, 7.845], [1.527, 7.998, 7.857], [6.147, 10.654, 7.861], [3.077, 10.665, 7.868], [0.0, 5.336, 7.871], [3.078, 5.327, 7.877], [4.597, 7.987, 7.914], [4.674, 2.684, 9.706], [1.51, 8.01, 9.736], [1.563, 2.651, 9.746], [0.009, 5.341, 9.77], [6.135, 10.646, 9.76], [3.077, 5.312, 9.789], [3.071, 0.028, 9.786], [4.562, 7.978, 9.877], [3.139, 1.827, 10.354], [0.032, 1.765, 10.385], [1.524, 9.778, 10.39], [1.534, 4.426, 10.405], [4.632, 4.448, 10.436], [2.977, 7.071, 10.456], [4.6, 9.788, 10.467], [0.014, 7.103, 10.484], [3.969, 2.827, 12.38], [1.638, 6.775, 12.571], [5.402, 8.151, 12.633], [1.474, 3.766, 12.683], [5.329, 5.213, 12.731], [0.036, 1.449, 12.735], [4.098, 10.514, 12.728], [1.471, 9.791, 12.753], [2.387, 1.431, 13.611], [3.147, 8.326, 13.688], [3.12, 5.175, 13.652], [5.896, 3.331, 14.451], [6.104, 6.752, 14.563], [5.945, 10.161, 14.542], [4.569, 1.416, 15.431], [2.186, 3.206, 15.506], [2.236, 10.226, 15.541], [2.252, 6.76, 15.641], [4.6, 8.426, 15.724], [4.561, 5.047, 15.702], [0.834, 8.521, 16.746], [0.78, 1.404, 16.603], [0.82, 4.947, 16.677], [3.904, 6.722, 17.546], [3.895, 10.336, 17.409], [3.871, 3.139, 17.351], [1.491, 6.694, 18.507], [1.496, 10.365, 18.49], [1.505, 3.154, 18.487], [5.302, 8.558, 18.585], [5.308, 1.448, 18.527], [5.314, 4.871, 18.548], [2.874, 8.517, 19.586], [2.932, 1.442, 19.627], [2.94, 4.913, 19.597], [6.016, 6.68, 20.356], [5.967, 10.282, 20.39], [6.02, 3.202, 20.408]]}, "structure_relaxed_in_r2scan": {"lattice_angstrom": [[6.153, 0.0, 0.0], [0.0, 10.658, 0.0], [-0.394, -1.458, 38.394]], "species": ["Pd", "Pd", "Pd", "Pd", "Pd", "Pd", "Ge", "Ge", "Ge", "Ge", "Ge", "Ge", "Pd", "Pd", "Pd", "Pd", "Pd", "Pd", "Si", "Si", "Si", "Si", "Si", "Si", "Si", "Si", "C", "C", "C", "C", "C", "C", "C", "C", "Si", "Si", "Si", "Si", "Si", "Si", "Si", "Si", "C", "C", "C", "C", "C", "C", "C", "C", "Si", "Si", "Si", "Si", "Si", "Si", "Si", "Si", "C", "C", "C", "C", "C", "C", "C", "C", "Si", "Si", "Si", "Si", "Si", "Si", "Si", "Si", "C", "C", "C", "C", "C", "C", "C", "C", "Si", "Si", "Si", "Si", "Si", "Si", "Si", "Si", "C", "C", "C", "C", "C", "C", "C", "C", "Si", "Si", "Si", "Si", "Si", "Si", "Si", "Si", "C", "C", "C", "C", "C", "C", "C", "C", "Si", "Si", "Si", "Si", "Si", "Si", "Si", "Si", "C", "C", "C", "C", "C", "C", "C", "C", "Si", "Si", "Si", "Si", "Si", "Si", "Si", "Si", "C", "C", "C", "C", "C", "C", "C", "C", "Si", "Si", "Si", "Si", "Si", "Si", "Si", "Si", "C", "C", "C", "C", "C", "C", "C", "C", "Si", "Si", "Si", "Si", "Si", "Si", "Si", "Si", "Pd", "Pd", "Pd", "Pd", "Pd", "Pd", "Pd", "Pd", "Ge", "Ge", "Ge", "Ge", "Ge", "Ge", "Pd", "Pd", "Pd", "Pd", "Pd", "Pd", "Ge", "Ge", "Ge", "Ge", "Ge", "Ge", "Pd", "Pd", "Pd", "Pd", "Pd", "Pd", "Ge", "Ge", "Ge", "Ge", "Ge", "Ge"], "cartesian_positions_angstrom": [[2.59, 1.034, -16.932], [2.601, 8.051, -16.955], [4.97, 2.893, -16.916], [4.968, 9.71, -16.91], [2.599, 4.696, -16.9], [4.968, 6.413, -16.869], [1.246, 9.89, -15.848], [1.249, 2.833, -15.801], [1.167, 6.4, -15.782], [4.448, 0.886, -15.378], [4.226, 4.652, -15.01], [4.102, 8.175, -14.98], [5.583, 2.64, -14.132], [5.711, 6.528, -13.901], [1.586, 4.51, -13.736], [1.72, 8.269, -13.713], [2.814, 1.958, -13.693], [6.12, 10.491, -13.736], [4.359, 0.65, -12.344], [1.784, 0.411, -12.323], [5.691, 8.623, -12.318], [2.02, 6.339, -12.283], [5.84, 4.039, -12.283], [3.304, 3.745, -12.246], [3.273, 8.998, -12.13], [4.374, 6.075, -12.076], [1.529, 0.819, -10.471], [4.588, 0.867, -10.459], [6.134, 3.594, -10.442], [6.104, 8.83, -10.429], [1.571, 6.235, -10.411], [3.076, 3.539, -10.381], [3.059, 8.855, -10.278], [4.615, 6.201, -10.24], [-0.009, 1.769, -9.896], [3.055, 1.748, -9.811], [1.536, 4.452, -9.8], [1.496, 9.724, -9.766], [0.014, 7.086, -9.748], [4.605, 9.754, -9.734], [3.077, 7.102, -9.671], [4.608, 4.422, -9.689], [-0.005, 1.77, -7.954], [3.064, 1.758, -7.911], [1.534, 4.44, -7.896], [1.512, 9.756, -7.874], [0.01, 7.099, -7.857], [4.614, 9.77, -7.86], [4.609, 4.423, -7.831], [3.069, 7.099, -7.811], [1.527, 2.657, -7.277], [-0.006, 0.009, -7.25], [3.06, -0.008, -7.252], [4.611, 2.64, -7.259], [4.62, 7.989, -7.222], [0.002, 5.322, -7.23], [1.53, 7.992, -7.21], [3.066, 5.317, -7.218], [-0.003, 0.006, -5.354], [3.069, -0.003, -5.355], [1.532, 2.66, -5.369], [-0.0, 5.326, -5.341], [4.613, 2.652, -5.359], [3.071, 5.322, -5.334], [1.534, 7.996, -5.328], [4.617, 7.994, -5.336], [4.612, 9.772, -4.72], [1.533, 9.772, -4.717], [6.151, 1.774, -4.722], [4.613, 4.432, -4.721], [3.071, 1.771, -4.727], [1.535, 4.433, -4.718], [6.152, 7.102, -4.711], [3.075, 7.103, -4.713], [4.615, 9.77, -2.831], [1.538, 9.77, -2.831], [6.153, 1.776, -2.831], [4.615, 4.441, -2.831], [3.077, 1.776, -2.831], [1.538, 4.441, -2.831], [6.153, 7.105, -2.831], [3.077, 7.105, -2.831], [3.077, 8.882, -2.204], [6.153, 8.882, -2.204], [4.615, 0.888, -2.204], [3.077, 3.553, -2.204], [1.538, 0.888, -2.204], [6.153, 3.553, -2.204], [4.615, 6.217, -2.204], [1.538, 6.217, -2.204], [3.077, 8.882, -0.317], [6.153, 8.882, -0.317], [4.615, 0.888, -0.317], [3.077, 3.553, -0.317], [1.538, 0.888, -0.317], [6.153, 3.553, -0.317], [4.615, 6.217, -0.317], [1.538, 6.217, -0.317], [0.0, 0.0, 0.314], [3.077, 0.0, 0.314], [1.538, 2.664, 0.314], [0.0, 5.329, 0.314], [4.615, 2.664, 0.314], [3.077, 5.329, 0.314], [1.538, 7.993, 0.314], [4.615, 7.993, 0.314], [0.0, 0.0, 2.206], [3.077, 0.0, 2.206], [1.538, 2.664, 2.206], [0.0, 5.329, 2.206], [4.615, 2.664, 2.206], [3.077, 5.329, 2.206], [1.538, 7.993, 2.206], [4.615, 7.993, 2.206], [3.077, 8.882, 2.831], [6.153, 8.882, 2.831], [4.615, 0.888, 2.831], [3.077, 3.553, 2.831], [1.538, 0.888, 2.831], [6.153, 3.553, 2.831], [4.615, 6.217, 2.831], [1.538, 6.217, 2.831], [3.075, 8.892, 4.722], [6.151, 8.896, 4.722], [4.616, 0.896, 4.719], [3.078, 3.567, 4.715], [1.542, 0.901, 4.713], [6.154, 3.565, 4.716], [4.612, 6.234, 4.718], [1.534, 6.233, 4.725], [4.611, 9.78, 5.357], [1.538, 9.788, 5.346], [6.156, 1.788, 5.337], [4.616, 4.461, 5.341], [3.08, 1.793, 5.34], [1.539, 4.457, 5.346], [6.145, 7.126, 5.356], [3.075, 7.12, 5.356], [0.006, 1.794, 7.218], [4.62, 4.477, 7.222], [3.087, 1.808, 7.226], [1.537, 9.803, 7.232], [1.54, 4.466, 7.233], [6.136, 7.141, 7.252], [3.069, 7.126, 7.253], [4.604, 9.786, 7.258], [4.635, 2.706, 7.835], [1.541, 2.69, 7.847], [1.529, 8.03, 7.865], [6.145, 10.682, 7.867], [3.071, 10.697, 7.87], [0.004, 5.363, 7.865], [3.08, 5.348, 7.88], [4.593, 8.015, 7.918], [4.673, 2.732, 9.717], [1.514, 8.058, 9.746], [1.551, 2.697, 9.741], [0.018, 5.383, 9.752], [6.133, 10.684, 9.764], [3.082, 5.34, 9.78], [3.066, 0.067, 9.78], [4.554, 8.008, 9.875], [3.121, 1.865, 10.336], [0.024, 1.808, 10.394], [1.524, 9.821, 10.41], [1.533, 4.479, 10.422], [4.643, 4.5, 10.434], [2.969, 7.09, 10.452], [4.592, 9.818, 10.458], [0.023, 7.136, 10.46], [4.008, 2.716, 12.353], [1.705, 6.651, 12.588], [5.417, 7.994, 12.58], [1.486, 3.662, 12.656], [5.284, 5.108, 12.75], [0.086, 1.353, 12.725], [4.159, 10.372, 12.756], [1.491, 9.721, 12.785], [2.462, 1.352, 13.608], [3.145, 8.239, 13.734], [3.092, 5.025, 13.738], [5.884, 3.21, 14.416], [6.099, 6.668, 14.56], [5.961, 10.118, 14.558], [4.536, 1.324, 15.492], [2.157, 3.09, 15.531], [2.203, 10.165, 15.578], [2.25, 6.682, 15.657], [4.613, 8.384, 15.726], [4.591, 4.933, 15.721], [0.828, 8.463, 16.735], [0.744, 1.325, 16.643], [0.828, 4.864, 16.672], [3.914, 6.67, 17.526], [3.884, 10.27, 17.432], [3.87, 3.052, 17.373], [1.51, 6.668, 18.477], [1.506, 10.275, 18.525], [1.498, 3.098, 18.478], [5.3, 8.498, 18.578], [5.304, 1.349, 18.573], [5.31, 4.821, 18.532], [2.904, 8.453, 19.625], [2.911, 1.397, 19.654], [2.937, 4.878, 19.597], [6.035, 6.612, 20.342], [5.962, 10.218, 20.413], [6.01, 3.168, 20.386]]}}, {"contact_face": "(001)", "contact_strains_percent": [6.5, -0.1], "area_angstrom2": 65.6, "formula": "C72Ge24Pd32Si80", "electron_barrier_eV": 1.34, "hole_barrier_eV": 1.57, "interface_energy_J_per_m2": 1.6, "rough_electron_barrier_at_the_opposite_face_eV": 1.0, "k_mesh": [4, 4, 1], "largest_force_eV_per_angstrom": 0.098, "relaxation_settled": true, "thickest_mixed_layer_angstrom": 0.0, "contact_atoms": 56, "contact_atoms_over_3.6_angstrom_from_the_semiconductors": 36, "structure_from_the_learned_potential": {"lattice_angstrom": [[6.153, 0.0, 0.0], [0.0, 10.658, 0.0], [1.773, -0.761, 38.778]], "species": ["Pd", "Pd", "Pd", "Ge", "Ge", "Ge", "Ge", "Ge", "Ge", "Pd", "Pd", "Pd", "Pd", "Pd", "Pd", "Pd", "Si", "Si", "Si", "Si", "Si", "Si", "Si", "Si", "C", "C", "C", "C", "C", "C", "C", "C", "Si", "Si", "Si", "Si", "Si", "Si", "Si", "Si", "C", "C", "C", "C", "C", "C", "C", "C", "Si", "Si", "Si", "Si", "Si", "Si", "Si", "Si", "C", "C", "C", "C", "C", "C", "C", "C", "Si", "Si", "Si", "Si", "Si", "Si", "Si", "Si", "C", "C", "C", "C", "C", "C", "C", "C", "Si", "Si", "Si", "Si", "Si", "Si", "Si", "Si", "C", "C", "C", "C", "C", "C", "C", "C", "Si", "Si", "Si", "Si", "Si", "Si", "Si", "Si", "C", "C", "C", "C", "C", "C", "C", "C", "Si", "Si", "Si", "Si", "Si", "Si", "Si", "Si", "C", "C", "C", "C", "C", "C", "C", "C", "Si", "Si", "Si", "Si", "Si", "Si", "Si", "Si", "C", "C", "C", "C", "C", "C", "C", "C", "Si", "Si", "Si", "Si", "Si", "Si", "Si", "Si", "C", "C", "C", "C", "C", "C", "C", "C", "Si", "Si", "Si", "Si", "Si", "Si", "Si", "Si", "Pd", "Pd", "Pd", "Pd", "Pd", "Pd", "Ge", "Pd", "Ge", "Ge", "Ge", "Ge", "Ge", "Pd", "Pd", "Pd", "Pd", "Pd", "Pd", "Ge", "Ge", "Ge", "Ge", "Ge", "Ge", "Pd", "Pd", "Pd", "Pd", "Pd", "Pd", "Ge", "Ge", "Ge", "Ge", "Ge", "Ge", "Pd", "Pd", "Pd"], "cartesian_positions_angstrom": [[1.484, 5.295, -16.738], [1.501, 1.552, -16.753], [1.339, 8.843, -16.797], [5.79, 10.587, -16.022], [5.864, 7.02, -16.008], [5.802, 3.436, -15.937], [3.347, 8.858, -15.448], [3.521, 5.296, -15.127], [3.384, 1.475, -15.066], [1.8, 3.434, -14.599], [1.62, 10.403, -13.946], [1.583, 7.59, -13.853], [4.546, 7.498, -13.772], [4.597, 10.241, -13.73], [0.02, 5.32, -13.619], [4.453, 3.248, -13.602], [0.032, 8.894, -12.514], [3.033, 8.922, -12.423], [5.054, 1.277, -12.232], [1.843, 5.856, -12.212], [4.267, 5.814, -12.202], [1.38, 1.281, -12.182], [0.213, 3.48, -12.147], [2.682, 3.432, -12.128], [0.004, 8.876, -10.56], [3.069, 8.884, -10.507], [4.649, 0.958, -10.392], [4.592, 6.163, -10.384], [1.543, 6.189, -10.38], [1.547, 0.909, -10.332], [0.002, 3.571, -10.283], [3.045, 3.531, -10.275], [4.626, 9.79, -9.883], [6.144, 7.091, -9.855], [1.53, 9.766, -9.837], [3.071, 7.105, -9.789], [3.09, 1.766, -9.706], [4.594, 4.417, -9.698], [0.018, 1.794, -9.671], [1.533, 4.446, -9.659], [4.619, 9.768, -7.957], [6.146, 7.107, -7.935], [1.533, 9.755, -7.93], [3.075, 7.113, -7.899], [3.085, 1.767, -7.834], [4.608, 4.438, -7.829], [0.005, 1.781, -7.814], [1.534, 4.447, -7.804], [4.616, 8.0, -7.277], [1.53, 7.99, -7.268], [3.078, 10.639, -7.262], [-0.001, 10.645, -7.257], [6.144, 5.343, -7.222], [3.076, 5.342, -7.213], [4.614, 2.661, -7.194], [1.547, 2.662, -7.193], [-0.002, -0.009, -5.358], [3.076, -0.013, -5.361], [1.541, 2.664, -5.318], [-0.005, 5.338, -5.336], [4.614, 2.665, -5.319], [3.077, 5.337, -5.332], [1.534, 7.99, -5.366], [4.615, 7.996, -5.371], [4.615, 9.764, -4.724], [1.536, 9.763, -4.725], [6.154, 1.77, -4.712], [4.614, 4.445, -4.708], [3.078, 1.767, -4.712], [1.537, 4.447, -4.711], [6.15, 7.112, -4.721], [3.076, 7.112, -4.723], [4.615, 9.77, -2.831], [1.538, 9.77, -2.831], [6.153, 1.776, -2.831], [4.615, 4.441, -2.831], [3.077, 1.776, -2.831], [1.538, 4.441, -2.831], [6.153, 7.105, -2.831], [3.077, 7.105, -2.831], [3.077, 8.882, -2.204], [6.153, 8.882, -2.204], [4.615, 0.888, -2.204], [3.077, 3.553, -2.204], [1.538, 0.888, -2.204], [6.153, 3.553, -2.204], [4.615, 6.217, -2.204], [1.538, 6.217, -2.204], [3.077, 8.882, -0.317], [6.153, 8.882, -0.317], [4.615, 0.888, -0.317], [3.077, 3.553, -0.317], [1.538, 0.888, -0.317], [6.153, 3.553, -0.317], [4.615, 6.217, -0.317], [1.538, 6.217, -0.317], [0.0, 0.0, 0.314], [3.077, 0.0, 0.314], [1.538, 2.664, 0.314], [0.0, 5.329, 0.314], [4.615, 2.664, 0.314], [3.077, 5.329, 0.314], [1.538, 7.993, 0.314], [4.615, 7.993, 0.314], [0.0, 0.0, 2.206], [3.077, 0.0, 2.206], [1.538, 2.664, 2.206], [0.0, 5.329, 2.206], [4.615, 2.664, 2.206], [3.077, 5.329, 2.206], [1.538, 7.993, 2.206], [4.615, 7.993, 2.206], [3.077, 8.882, 2.831], [6.153, 8.882, 2.831], [4.615, 0.888, 2.831], [3.077, 3.553, 2.831], [1.538, 0.888, 2.831], [6.153, 3.553, 2.831], [4.615, 6.217, 2.831], [1.538, 6.217, 2.831], [3.077, 8.884, 4.724], [6.153, 8.881, 4.722], [4.618, 0.888, 4.722], [3.075, 3.553, 4.718], [1.54, 0.888, 4.72], [6.153, 3.554, 4.72], [4.613, 6.221, 4.722], [1.539, 6.219, 4.726], [4.617, 9.769, 5.348], [1.536, 9.769, 5.346], [6.157, 1.778, 5.343], [4.612, 4.444, 5.34], [3.078, 1.777, 5.342], [1.538, 4.44, 5.349], [6.152, 7.105, 5.352], [3.076, 7.109, 5.354], [4.607, 4.446, 7.224], [0.007, 1.782, 7.234], [3.082, 1.778, 7.232], [1.532, 9.77, 7.242], [-0.004, 7.103, 7.248], [1.536, 4.438, 7.244], [3.074, 7.114, 7.251], [4.618, 9.771, 7.245], [3.075, 10.657, 7.845], [4.624, 2.675, 7.848], [-0.001, 0.013, 7.863], [6.142, 5.321, 7.865], [1.529, 7.993, 7.879], [3.074, 5.333, 7.867], [1.546, 2.661, 7.87], [4.617, 7.995, 7.884], [4.634, 2.684, 9.734], [3.071, 10.654, 9.747], [6.128, 5.3, 9.759], [3.066, 5.34, 9.766], [1.516, 7.988, 9.791], [-0.003, 0.032, 9.779], [1.564, 2.653, 9.793], [4.623, 7.993, 9.8], [3.127, 1.777, 10.358], [1.529, 9.766, 10.397], [1.525, 4.441, 10.378], [4.615, 9.771, 10.427], [3.075, 7.111, 10.429], [6.143, 7.06, 10.444], [4.586, 4.441, 10.452], [6.147, 1.82, 10.468], [3.162, 9.725, 12.471], [6.079, 10.438, 12.477], [3.948, 1.638, 12.558], [6.057, 6.472, 12.768], [0.253, 2.748, 12.768], [3.124, 7.014, 12.797], [1.731, 4.782, 12.801], [4.172, 4.43, 12.86], [1.16, 8.44, 13.109], [1.862, 1.078, 13.47], [4.6, 9.753, 14.495], [4.688, 2.796, 14.703], [4.537, 6.212, 14.754], [0.431, 4.562, 15.064], [0.131, 0.922, 15.245], [0.219, 7.939, 15.35], [3.344, 4.407, 15.982], [3.324, 8.06, 15.917], [3.259, 0.948, 15.799], [1.402, 2.727, 16.566], [1.509, 6.223, 16.61], [1.415, 9.798, 16.555], [5.318, 4.45, 17.508], [5.193, 8.037, 17.63], [5.177, 0.938, 17.548], [3.308, 2.642, 18.279], [3.37, 6.221, 18.269], [3.308, 9.87, 18.214], [0.233, 2.669, 18.95], [0.275, 6.205, 18.937], [0.275, 9.868, 18.92], [2.166, 4.446, 19.664], [2.171, 8.034, 19.567], [2.13, 0.926, 19.688], [4.47, 2.688, 20.664], [4.518, 6.239, 20.625], [4.519, 9.799, 20.566], [0.254, 4.427, 21.302], [0.255, 8.021, 21.182], [0.21, 0.955, 21.323]]}, "structure_relaxed_in_r2scan": {"lattice_angstrom": [[6.153, 0.0, 0.0], [0.0, 10.658, 0.0], [1.78, -0.773, 38.802]], "species": ["Pd", "Pd", "Pd", "Ge", "Ge", "Ge", "Ge", "Ge", "Ge", "Pd", "Pd", "Pd", "Pd", "Pd", "Pd", "Pd", "Si", "Si", "Si", "Si", "Si", "Si", "Si", "Si", "C", "C", "C", "C", "C", "C", "C", "C", "Si", "Si", "Si", "Si", "Si", "Si", "Si", "Si", "C", "C", "C", "C", "C", "C", "C", "C", "Si", "Si", "Si", "Si", "Si", "Si", "Si", "Si", "C", "C", "C", "C", "C", "C", "C", "C", "Si", "Si", "Si", "Si", "Si", "Si", "Si", "Si", "C", "C", "C", "C", "C", "C", "C", "C", "Si", "Si", "Si", "Si", "Si", "Si", "Si", "Si", "C", "C", "C", "C", "C", "C", "C", "C", "Si", "Si", "Si", "Si", "Si", "Si", "Si", "Si", "C", "C", "C", "C", "C", "C", "C", "C", "Si", "Si", "Si", "Si", "Si", "Si", "Si", "Si", "C", "C", "C", "C", "C", "C", "C", "C", "Si", "Si", "Si", "Si", "Si", "Si", "Si", "Si", "C", "C", "C", "C", "C", "C", "C", "C", "Si", "Si", "Si", "Si", "Si", "Si", "Si", "Si", "C", "C", "C", "C", "C", "C", "C", "C", "Si", "Si", "Si", "Si", "Si", "Si", "Si", "Si", "Pd", "Pd", "Pd", "Pd", "Pd", "Pd", "Ge", "Pd", "Ge", "Ge", "Ge", "Ge", "Ge", "Pd", "Pd", "Pd", "Pd", "Pd", "Pd", "Ge", "Ge", "Ge", "Ge", "Ge", "Ge", "Pd", "Pd", "Pd", "Pd", "Pd", "Pd", "Ge", "Ge", "Ge", "Ge", "Ge", "Ge", "Pd", "Pd", "Pd"], "cartesian_positions_angstrom": [[1.509, 5.328, -16.784], [1.483, 1.682, -16.792], [1.397, 8.732, -16.806], [5.83, 10.575, -16.055], [5.805, 7.008, -16.019], [5.844, 3.466, -15.948], [3.387, 8.888, -15.455], [3.537, 5.311, -15.177], [3.39, 1.487, -15.123], [1.833, 3.507, -14.592], [1.52, 10.318, -13.861], [1.569, 7.58, -13.841], [4.533, 7.495, -13.765], [4.615, 10.254, -13.735], [0.026, 5.322, -13.599], [4.465, 3.274, -13.601], [0.0, 8.842, -12.5], [3.034, 8.949, -12.426], [5.02, 1.291, -12.236], [1.844, 5.867, -12.216], [4.282, 5.817, -12.2], [1.408, 1.259, -12.171], [0.225, 3.467, -12.131], [2.688, 3.403, -12.143], [-0.001, 8.861, -10.557], [3.069, 8.886, -10.509], [4.652, 0.955, -10.391], [4.59, 6.153, -10.378], [1.549, 6.178, -10.38], [1.541, 0.905, -10.319], [-0.003, 3.561, -10.271], [3.042, 3.526, -10.284], [4.626, 9.785, -9.886], [6.145, 7.08, -9.856], [1.526, 9.758, -9.843], [3.072, 7.104, -9.791], [3.09, 1.767, -9.71], [4.593, 4.411, -9.698], [0.015, 1.788, -9.665], [1.532, 4.439, -9.662], [4.62, 9.769, -7.952], [6.148, 7.106, -7.931], [1.533, 9.756, -7.927], [3.077, 7.115, -7.896], [3.084, 1.769, -7.833], [4.604, 4.436, -7.827], [0.005, 1.78, -7.808], [1.536, 4.447, -7.806], [4.619, 8.003, -7.28], [1.53, 7.992, -7.272], [3.078, 10.641, -7.267], [0.0, 10.645, -7.259], [6.143, 5.342, -7.228], [3.076, 5.344, -7.218], [4.614, 2.662, -7.197], [1.547, 2.663, -7.197], [-0.001, -0.007, -5.358], [3.078, -0.009, -5.362], [1.542, 2.668, -5.319], [-0.004, 5.34, -5.338], [4.614, 2.667, -5.319], [3.077, 5.339, -5.333], [1.535, 7.993, -5.366], [4.616, 7.997, -5.37], [4.616, 9.766, -4.726], [1.538, 9.765, -4.727], [6.154, 1.772, -4.714], [4.614, 4.447, -4.71], [3.078, 1.769, -4.713], [1.537, 4.448, -4.713], [6.151, 7.112, -4.723], [3.076, 7.113, -4.724], [4.615, 9.77, -2.831], [1.538, 9.77, -2.831], [6.153, 1.776, -2.831], [4.615, 4.441, -2.831], [3.077, 1.776, -2.831], [1.538, 4.441, -2.831], [6.153, 7.105, -2.831], [3.077, 7.105, -2.831], [3.077, 8.882, -2.204], [6.153, 8.882, -2.204], [4.615, 0.888, -2.204], [3.077, 3.553, -2.204], [1.538, 0.888, -2.204], [6.153, 3.553, -2.204], [4.615, 6.217, -2.204], [1.538, 6.217, -2.204], [3.077, 8.882, -0.317], [6.153, 8.882, -0.317], [4.615, 0.888, -0.317], [3.077, 3.553, -0.317], [1.538, 0.888, -0.317], [6.153, 3.553, -0.317], [4.615, 6.217, -0.317], [1.538, 6.217, -0.317], [0.0, 0.0, 0.314], [3.077, 0.0, 0.314], [1.538, 2.664, 0.314], [0.0, 5.329, 0.314], [4.615, 2.664, 0.314], [3.077, 5.329, 0.314], [1.538, 7.993, 0.314], [4.615, 7.993, 0.314], [0.0, 0.0, 2.206], [3.077, 0.0, 2.206], [1.538, 2.664, 2.206], [0.0, 5.329, 2.206], [4.615, 2.664, 2.206], [3.077, 5.329, 2.206], [1.538, 7.993, 2.206], [4.615, 7.993, 2.206], [3.077, 8.882, 2.831], [6.153, 8.882, 2.831], [4.615, 0.888, 2.831], [3.077, 3.553, 2.831], [1.538, 0.888, 2.831], [6.153, 3.553, 2.831], [4.615, 6.217, 2.831], [1.538, 6.217, 2.831], [3.073, 8.879, 4.717], [6.15, 8.877, 4.715], [4.614, 0.885, 4.716], [3.072, 3.552, 4.715], [1.535, 0.885, 4.713], [6.15, 3.556, 4.716], [4.611, 6.219, 4.718], [1.536, 6.216, 4.722], [4.613, 9.765, 5.345], [1.533, 9.766, 5.343], [6.153, 1.78, 5.34], [4.608, 4.444, 5.346], [3.073, 1.775, 5.34], [1.535, 4.441, 5.356], [6.149, 7.103, 5.356], [3.073, 7.106, 5.359], [4.6, 4.447, 7.227], [-0.0, 1.785, 7.221], [3.073, 1.774, 7.221], [1.526, 9.765, 7.225], [-0.008, 7.097, 7.244], [1.532, 4.439, 7.248], [3.071, 7.111, 7.251], [4.612, 9.764, 7.232], [3.067, 10.651, 7.84], [4.612, 2.674, 7.847], [-0.008, 0.013, 7.849], [6.135, 5.319, 7.883], [1.524, 7.991, 7.882], [3.069, 5.335, 7.888], [1.538, 2.658, 7.874], [4.616, 7.993, 7.891], [4.609, 2.689, 9.723], [3.059, 10.656, 9.732], [6.124, 5.306, 9.776], [3.061, 5.346, 9.786], [1.515, 7.997, 9.779], [-0.017, 0.037, 9.736], [1.543, 2.652, 9.792], [4.62, 8.0, 9.796], [3.104, 1.77, 10.344], [1.509, 9.776, 10.37], [1.52, 4.438, 10.392], [4.611, 9.784, 10.426], [3.067, 7.129, 10.444], [6.144, 7.078, 10.448], [4.582, 4.434, 10.485], [6.114, 1.807, 10.461], [3.205, 9.702, 12.496], [6.172, 10.454, 12.457], [3.983, 1.634, 12.511], [6.083, 6.494, 12.761], [0.274, 2.716, 12.744], [3.098, 6.959, 12.804], [1.758, 4.745, 12.84], [4.214, 4.423, 12.906], [1.202, 8.445, 13.169], [1.934, 1.072, 13.51], [4.691, 9.768, 14.472], [4.633, 2.75, 14.714], [4.559, 6.257, 14.746], [0.37, 4.526, 15.044], [0.203, 1.003, 15.286], [0.23, 7.974, 15.384], [3.345, 4.451, 15.966], [3.278, 8.137, 15.81], [3.308, 0.843, 15.807], [1.45, 2.768, 16.578], [1.481, 6.207, 16.584], [1.401, 9.825, 16.604], [5.281, 4.47, 17.515], [5.168, 8.026, 17.62], [5.18, 0.93, 17.58], [3.335, 2.665, 18.273], [3.345, 6.254, 18.254], [3.329, 9.837, 18.227], [0.258, 2.688, 18.935], [0.295, 6.203, 18.946], [0.247, 9.852, 18.949], [2.172, 4.46, 19.664], [2.184, 8.04, 19.592], [2.142, 0.924, 19.669], [4.496, 2.702, 20.621], [4.552, 6.235, 20.591], [4.502, 9.821, 20.631], [0.271, 4.405, 21.328], [0.283, 8.02, 21.205], [0.248, 0.977, 21.346]]}}], "notes_on_the_results": {"notes": ["the search could add or remove atoms at the chemical potentials given, as if from a reservoir, and the interface energy includes what that gained; had the two crystals been their only source, with pure elements left over, the same cells would give 2.36 J/m², or less if those elements reacted in turn"]}, "run_times": ["structure search with the learned potential PET-MAD, 2 runs (208 atoms): 732 to 1,384 s each on 16 vCPUs (AMD EPYC, Intel Xeon).", "r²SCAN relaxation in our DFT code, 2 runs (208 atoms): 177 to 246 s each on 16 vCPUs (Intel Xeon).", "r²SCAN single point in our DFT code (208 atoms): 1,283 s on 16 vCPUs (AMD EPYC).", "r²SCAN single point in our DFT code (208 atoms): 293 s on 16 vCPUs (Intel Xeon)."]}